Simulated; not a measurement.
{"formula": "Cs2WSe4", "space_group": "Pnma", "property": "relaxed structure and formation energy", "method": {"name": "r²SCAN+rVV10", "program": "dft", "known_error": "On compounds with a large volume per atom in our tests, it missed measured formation enthalpies by 0.06 eV per atom and volumes by 1.7% on average. Its competing phases and elements may have used any of our builds. Put on one zero, their energies agreed within 0.13 meV per atom in nine of ten, but about one magnetic run in fifty ended in another state."}, "notes": ["The values with spin–orbit coupling rest on a further run, with no atom moved. All the others leave it out.", "The hull is built from a list of measured and predicted phases of these elements, in the same method. Most of those were relaxed by a learned potential and then loosely by DFT, which in a few left the potential's cell as it was.", "In our tests the cohesive energies of 22 transition metals missed by 0.4 eV per atom on average, and a compound carries its elements' errors in proportion.", "A label such as Cs1 counts that element's sites, in the structure's order.", "The formation energy is relative to bcc Cs, bcc W and trigonal Se.", "Our list of phases has no other structure of this formula, so none was compared.", "The gap in r²SCAN+rVV10 is typically 20 to 30% too narrow, by our tests."], "values": {"formation_energy_eV_per_atom": -1.039, "energy_above_hull_meV_per_atom": 0, "cohesive_energy_eV_per_atom": 4.01, "band_gap_eV": 1.79, "gap_is_direct": true, "least_direct_gap_eV": 1.79, "density_g_per_cm3": 5.03, "volume_Å3_per_atom": 36.11, "magnetic_order": "none", "formation_energy_with_spin_orbit_eV_per_atom": -1.034, "band_gap_with_spin_orbit_eV": 1.75, "least_direct_gap_with_spin_orbit_eV": 1.75, "dimensions_of_bonding": 3, "is_polar": false, "nearest_neighbours_Å": {"W–Se": 2.31, "Cs–Se": 3.55}, "neighbours": {"Cs1": "9 Se at 3.55 to 3.79 Å", "Cs2": "10 Se at 3.77 to 4.17 Å [1 more Se at 4.62 Å]", "W": "4 Se (2 at 2.31, 1 at 2.32 and 1 at 2.33 Å) [WSe₄ tetrahedron]", "Se1": "1 W at 2.32 Å and 4 Cs (1 at 3.55, 1 at 3.62 and 2 at 3.77 Å)", "Se2": "1 W at 2.33 Å and 5 Cs at 3.66 to 3.95 Å", "Se3": "1 W at 2.31 Å and 5 Cs at 3.65 to 4.17 Å"}, "lowest_mixture_of_other_formulas": [{"formula": "Cs3WSe4", "space_group": "Pnma", "share_of_atoms": 0.457, "formation_energy_eV_per_atom": -1.085, "structure_is_by_analogy": true}, {"formula": "Cs2Se3", "space_group": "Cmc2_1", "share_of_atoms": 0.286, "formation_energy_eV_per_atom": -1.013, "structure_is_from": "the Materials Project"}, {"formula": "WSe2", "space_group": "P6_3/mmc", "share_of_atoms": 0.257, "formation_energy_eV_per_atom": -0.614, "structure_is_from": "the Materials Project"}], "energy_above_that_mixture_meV_per_atom": -96}, "structure": {"cell": {"a": 10.355, "b": 7.457, "c": 13.093}, "sites": [["Cs", "4c", 0.041, 0.25, 0.1624], ["Cs", "4c", 0.3403, 0.25, 0.8954], ["W", "4c", 0.249, 0.25, 0.5789], ["Se", "4c", 0.2087, 0.25, 0.405], ["Se", "4c", 0.4701, 0.25, 0.6114], ["Se", "8d", 0.1555, 0.5014, 0.6509]], "relaxed_in": "r²SCAN+rVV10", "before_relaxation": {"source": "a calculated one from the Open Quantum Materials Database", "space_group": "Pnma", "cell": {"a": 10.72, "b": 7.573, "c": 13.465}, "sites": [["Cs", "4c", 0.0428, 0.25, 0.1635], ["Cs", "4c", 0.3417, 0.25, 0.8885], ["W", "4c", 0.2509, 0.25, 0.5719], ["Se", "4c", 0.2183, 0.25, 0.4001], ["Se", "4c", 0.4651, 0.25, 0.6082], ["Se", "8d", 0.1573, 0.5002, 0.6407]]}}, "notes_on_the_results": {"notes": ["DFT reaches this structure both by itself and after a learned potential has taken the relaxation's first steps. No distortion of lower symmetry was looked for, except any that an order of spins or orbitals brings, so the crystal may be unstable against one.", "No moments survive from a start with parallel spins.", "The band gap is direct, at Γ."]}, "run_times": {"relaxation_and_ground_state": ["The learned potential PET-MAD, first guess at the structure, which DFT may not use (28 atoms): 13 s on 4 vCPUs (AMD EPYC).", "r²SCAN+rVV10 single point, 3 runs (28 atoms): from 20 s (8 k-points) to 58 s (12 k-points, spin-polarised) on 4 vCPUs (Intel Xeon), summing to 2.1 min.", "r²SCAN+rVV10 relaxation, 2 runs (28 atoms): 43 s (8 k-points, 5 steps) and 51 s (12 k-points, 7 steps) on 4 vCPUs (Intel Xeon 6975P-C).", "r²SCAN+rVV10 relaxation (28 atoms, 54 k-points, 2 steps): 26 s on 16 vCPUs (Intel Xeon).", "r²SCAN+rVV10 single point with band energies (28 atoms, 12 k-points, bands at 27 k-points): 43 s on 4 vCPUs (AMD EPYC 9R45).", "r²SCAN+rVV10 single point with band energies (28 atoms, 12 k-points, bands at 9 k-points): 26 s on 16 vCPUs (Intel Xeon).", "r²SCAN+rVV10+SOC single point with band energies (28 atoms, 8 k-points, bands at 11 k-points): 38 s on 16 vCPUs (AMD EPYC).", "Together these used 43 vCPU-minutes."]}}